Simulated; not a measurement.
{"formula": "Ti5Si3", "space_group": "P6_3/mcm", "property": "the elastic constants, and the bulk, shear and Young's moduli", "method": {"name": "small strains, starting from the crystal as relaxed in PBEsol", "program": "our DFT code", "run_in": "PBEsol", "as_run": ["Our DFT code strained the relaxed crystal, in PBEsol."], "in_general": "The cell is strained slightly along each independent direction, its atoms are relaxed, and the elastic constants are read from the stresses, in the ground state's own method and magnetic order. The moduli are Hill's means for a dense polycrystal at 0 K. They say how a perfect crystal gives at first, and nothing of when it yields or breaks. Our DFT code, VASP or ABINIT gives the forces and stresses, and our own scripts fit the constants to them. Outside our DFT code they also relax the atoms, and they correct VASP's stress for its cutoff."}, "notes": ["Our DFT code strained the relaxed crystal, in PBEsol."], "values": {"bulk_modulus_in_GPa": 150, "shear_modulus_in_GPa": 100, "Young's_modulus_in_GPa": 245}, "structure": {"cell": {"a": 7.404, "c": 5.068}, "sites": [["Ti", "4d", "1/3", "2/3", 0], ["Ti", "6g", 0.2496, 0, 0.25], ["Si", "6g", 0.6076, 0, 0.25]], "relaxed_in": "PBEsol", "starting_structure": "a measured one from the Crystallography Open Database"}, "notes_on_the_results": {"notes": ["Elastic constants in GPa (atoms relaxed under strains of about 2%, x along a and y in the plane of a and b): C₁₁ = 298, C₁₂ = 119, C₁₃ = 58.5, C₃₃ = 285, C₄₄ = 99.3.", "A polycrystal, by Hill's mean: bulk modulus 150 GPa, shear modulus 99.8 GPa, Young's modulus 245 GPa, Poisson's ratio 0.23."]}, "run_times": {"this_calculation": ["Our DFT code, PBEsol relaxation in a fixed cell for the elastic constants, 4 runs (16 atoms, 1,134 k-points): from 20 s (4 steps) to 82 s (5 steps) on 16 vCPUs (AMD EPYC), summing to 3.3 min."]}}